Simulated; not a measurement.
{"formula": "C12H8INO2", "space_group": "Fdd2", "property": "electric field gradients and quadrupole couplings", "method": {"name": "r²SCAN+rVV10", "program": "dft", "known_error": "In our tests on 74 crystals, 83 quadrupole couplings of various elements lay typically 10% from the measured ones, and within 25% four times in five, though small ones can be far off."}, "notes": ["The gradients are for atoms at rest. Vzz is the tensor's principal value of largest size. A coupling is the size of eQVzz/h, for the isotope's tabulated quadrupole moment Q (Stone, IAEA, INDC(NDS)-0833, 2021). A site's number counts its element's sites in the structure's order.", "Spin–orbit coupling is left out, which can move the gradients at and beside I. In our tests it moved some heavy elements' by next to nothing, and Bi's in Bi₂Se₃ by over half.", "Our tests had no ²H, and no ¹⁴N in a molecule. Where water or a CH₃, NH₃ or NH₄ group turns, a measured coupling is an average, and can be far smaller."], "caution": "The crystal's structure or ground state is in some doubt; see the notes after the results.", "values": {"sites": {"C1": {"Vzz_1e21_V_per_m2": 2.55, "asymmetry": 0.37}, "C2": {"Vzz_1e21_V_per_m2": 3.23, "asymmetry": 0.23}, "C3": {"Vzz_1e21_V_per_m2": -3.0, "asymmetry": 0.74}, "C4": {"Vzz_1e21_V_per_m2": -3.07, "asymmetry": 0.1}, "C5": {"Vzz_1e21_V_per_m2": 3.27, "asymmetry": 0.26}, "C6": {"Vzz_1e21_V_per_m2": 2.88, "asymmetry": 0.07}, "C7": {"Vzz_1e21_V_per_m2": 2.75, "asymmetry": 0.2}, "C8": {"Vzz_1e21_V_per_m2": 2.99, "asymmetry": 0.05}, "H1": {"Vzz_1e21_V_per_m2": 2.86, "asymmetry": 0.03, "isotope": "2H", "quadrupole_coupling_size_MHz": 0.197, "highest_NQR_line_MHz": 0.15}, "H2": {"Vzz_1e21_V_per_m2": 2.88, "asymmetry": 0.07, "isotope": "2H", "quadrupole_coupling_size_MHz": 0.199, "highest_NQR_line_MHz": 0.152}, "H3": {"Vzz_1e21_V_per_m2": 2.86, "asymmetry": 0.06, "isotope": "2H", "quadrupole_coupling_size_MHz": 0.198, "highest_NQR_line_MHz": 0.151}, "H4": {"Vzz_1e21_V_per_m2": 2.82, "asymmetry": 0.06, "isotope": "2H", "quadrupole_coupling_size_MHz": 0.195, "highest_NQR_line_MHz": 0.149}, "O": {"Vzz_1e21_V_per_m2": -21.8, "asymmetry": 0.71, "isotope": "17O", "quadrupole_coupling_size_MHz": 13.5, "highest_NQR_line_MHz": 3.75}, "N": {"Vzz_1e21_V_per_m2": -2.46, "asymmetry": 0.18, "isotope": "14N", "quadrupole_coupling_size_MHz": 1.21, "highest_NQR_line_MHz": 0.964}, "I": {"Vzz_1e21_V_per_m2": 110, "asymmetry": 0.09, "Vzz_axis": "along c (towards a neighbouring C)", "isotope": "127I", "quadrupole_coupling_size_MHz": 1836, "highest_NQR_line_MHz": 550}}}, "structure": {"cell": {"a": 7.836, "b": 18.549, "c": 14.26}, "sites": [["C", "8a", 0, 0, 0], ["C", "8a", 0, 0, 0.103], ["C", "8a", 0, 0, 0.2974], ["C", "8a", 0, 0, 0.8039], ["C", "16b", 0.0128, 0.0653, 0.25], ["C", "16b", 0.0152, 0.0647, 0.1532], ["C", "16b", 0.0951, 0.0514, 0.8523], ["C", "16b", 0.0942, 0.0512, 0.9496], ["H", "16b", 0.0173, 0.1154, 0.2888], ["H", "16b", 0.0248, 0.1155, 0.1163], ["H", "16b", 0.079, 0.3407, 0.2365], ["H", "16b", 0.0806, 0.3414, 0.0649], ["O", "16b", 0.0125, 0.0581, 0.4399], ["N", "8a", 0, 0, 0.3989], ["I", "8a", 0, 0, 0.6566]], "relaxed_in": "r²SCAN+rVV10", "starting_structure": "a measured one from the Crystallography Open Database"}, "ground_state": {"method": "r²SCAN+rVV10", "program": "dft", "energy_above_hull_meV_per_atom": 388, "magnetic_order": "none"}, "notes_on_the_results": {"notes": ["By Löwdin's projections, I's p orbital along the axis of Vzz holds 1.08 electrons, and the two across it 1.94 each on average. These counts move charge from anions to cations, so they compare only between sites with like neighbours, and to about 0.03 electron. In our tests such counts followed large changes of a gradient, but not always those of about 10%.", "The remaining notes are on the crystal's structure and ground state.", "Its volume ends 7% smaller than in the measured structure from which it began. The calculation leaves out thermal and zero-point expansion.", "In our tests on crystals of molecules, so narrow a gap in r²SCAN+rVV10 was typically 25 to 40% narrower than HSE06's, which may itself be too narrow."]}, "run_times": {"this_property": ["r²SCAN+rVV10 single point with electric field gradients (48 atoms, 96 k-points): 61 s on 16 vCPUs (Intel Xeon).", "r²SCAN+rVV10 single point (48 atoms, 96 k-points): 36 s on 16 vCPUs (AMD EPYC).", "Together these used 26 vCPU-minutes."]}}